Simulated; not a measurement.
{"formula": "CaGe4O9", "space_group": "C2", "property": "point defect", "of": {"defect": "Ca on Ge's site", "site": ["Ge", "4c", 0.2249, 0.286, 0.3173]}, "method": {"name": "DD-RSH-CAM supercell at one k-point, with the atoms held where r²SCAN left them after a search in PBEsol, and corrected for its size", "program": "VASP 6.6.1, with our DFT code for the band gap and the permittivities, and pydefect 0.10.1 for the correction", "known_error": "This sort of defect wasn't checked systematically, but donors' levels deeper than 0.1 eV were 0.4 eV from measured ones on average, and anion vacancies' 0.2 eV."}, "notes": ["Each charge's spin was chosen at a k-point that splits degenerate levels, and in PBEsol unless another came close there, so a higher one may be the true one. Only the nearest neighbours are listed, so longer bonds may be left out.", "The remaining notes are on the crystal's structure and ground state.", "The gap in r²SCAN is typically 20 to 30% too narrow, by our tests."], "caution": "Some of these results are doubtful; see the notes after them.", "values": {"host_band_gap_eV": 7.14, "stable_charges": [2, 1, -1, -2], "transition_levels": [{"charges": "+2/+1", "above_valence_band_eV": 2.56, "below_conduction_band_eV": 4.59}, {"charges": "+1/-1", "above_valence_band_eV": 3.02, "below_conduction_band_eV": 4.13}, {"charges": "-1/-2", "above_valence_band_eV": 3.3, "below_conduction_band_eV": 3.84}]}, "structure": {"cell": {"a": 7.208, "b": 11.119, "c": 4.715, "beta": 116.13}, "sites": [["Ca", "2a", 0, 0, 0], ["Ge", "2a", 0, 0.6865, 0], ["Ge", "2b", 0, 0.5105, 0.5], ["Ge", "4c", 0.2249, 0.286, 0.3173], ["O", "2a", 0, 0.2295, 0], ["O", "4c", 0.1051, 0.8168, 0.8467], ["O", "4c", 0.1441, 0.5718, 0.8755], ["O", "4c", 0.2017, 0.4211, 0.4918], ["O", "4c", 0.2218, 0.6731, 0.4023]], "relaxed_in": "r²SCAN", "starting_structure": "a calculated one from the Open Quantum Materials Database"}, "ground_state": {"method": "r²SCAN", "program": "our DFT code", "energy_above_hull_meV_per_atom": 27, "magnetic_order": "none"}, "notes_on_the_results": {"notes": ["Charges from +2 to −2 were calculated, in a supercell of 70 atoms whose images lie 10.1 Å apart. There, at one mean-value k-point, away from Γ, VASP relaxed 24 defect structures with PBEsol, and then, with r²SCAN, the best at each charge that the defect held. A relaxation stops, often at its first step in the second functional, once it is predicted to gain under 4 meV more in the first or 8 meV in the second, and that gain is counted. One that runs out of steps may have up to 50 meV left. The size correction (after Kumagai and Oba) uses a static permittivity of 11.2 to 12.0 by axis. Of three sites it is on the one that is lowest at a charge of −2, by 0.11 and 0.81 eV in PBEsol. Its other charges were started only there, and on another site its levels may differ.", "VASP then ran DD-RSH-CAM on five of the defect's structures and on the perfect cell, with the atoms held. Those are the states that were stable in r²SCAN or might become so, and the hybrid hasn't tested any other charge. The valence-band top is the perfect cell's highest level, moved by r²SCAN's step from its k-point to the true top, and the gap of 7.1 eV is DD-RSH-CAM's by our DFT code. DD-RSH-CAM's share of exact exchange falls from 100% at short range to 30% at long range, which is the inverse of the crystal's electronic permittivity, and is half way between at 0.3 Å.", "As the Fermi level rises through the gap, the defect's charge goes from +2 to +1, then −1, then −2. (+2/+1) lies 2.56 eV above the valence-band top and 4.59 eV below the conduction-band bottom. (+1/−1) lies 3.02 eV above the valence-band top and 4.13 eV below the conduction-band bottom. It takes more than one electron at once (negative U), and there the charge 0 lies 0.77 eV higher. (−1/−2) lies 3.30 eV above the valence-band top and 3.84 eV below the conduction-band bottom.", "Counting from the valence-band top, the study from r²SCAN's energies, in HSE06's gap of 5.2 eV, has (+2/+1) at 1.13 eV; (+1/−1) at 1.74 eV; (−1/−2) at 2.08 eV. That puts (+2/+1) 4.04 eV, (+1/−1) 3.43 eV and (−1/−2) 3.08 eV below HSE06's conduction-band bottom.", "At a charge of −2, it has 4 O at 2.09 to 2.13 Å, where Ge had 4 O at 1.74 to 1.77 Å. At a charge of −1, with one unpaired electron and 85% of the atoms' spin on one O, it has 4 O at 2.14 to 2.52 Å, where Ge had 4 O at 1.74 to 1.77 Å (of which 1 O is now 3.05 Å away), and lies 1.4 Å off the site. At a charge of +1, with one unpaired electron and 83% of the atoms' spin on one O, it has 6 O at 2.18 to 2.61 Å, where Ge had 4 O at 1.74 to 1.77 Å, and lies 0.7 Å off the site, and one O atom has moved 1.3 Å away from the defect's site, and two O have formed a bond of 1.48 Å. At a charge of +2, with two unpaired electrons and 83% of the atoms' spin on two O, it has 6 O at 2.17 to 2.57 Å, where Ge had 4 O at 1.74 to 1.77 Å, and lies 0.7 Å off the site, and one O atom has moved 1.3 Å away from the defect's site, and two O have formed a bond of 1.47 Å.", "At a charge of +1, DD-RSH-CAM leaves a force of 2.0 eV/Å, net of any in the perfect cell, on an atom, so that state might gain up to some tenths of an eV by relaxing.", "In the study in r²SCAN, the last hole at a charge of +2 is bound hardly more deeply, if at all, than one that traps itself in the perfect crystal, which gains 1.00 eV with its self-interaction avoided. So it may belong or pass to the host, and that charge may not be stable. In our tests on nine oxides of Zn, Cd or main-group metals, DD-RSH-CAM's gap was always wider than the measured one, by 0.7 eV on average. So this gap may be too wide, and levels may lie nearer one edge or both than is given."]}, "run_times": {"this_property": ["Our DFT code, r²SCAN DFPT permittivity and Born charges with their ground state (14 atoms, 60 k-points, further k-points of its own for the field's response): 13 s on 16 vCPUs (AMD EPYC).", "Our DFT code, RPA@r²SCAN dielectric matrix at one q-point with its ground state (14 atoms, 4 k-points, 708 empty bands, 150 eV screening cutoff): 21 s on 16 vCPUs (AMD EPYC).", "Our DFT code, DD-RSH-CAM single point (14 atoms, 36 k-points): 42 s on 16 vCPUs (AMD EPYC).", "Our DFT code, DD-RSH-CAM's screened stand-in single point with band energies (14 atoms, 36 k-points, bands at 3 k-points): 53 s on 16 vCPUs (AMD EPYC).", "Our DFT code, r²SCAN single point (14 atoms, 60 k-points): 13 s on 4 vCPUs (AMD EPYC).", "Our DFT code, HSE06 single point with band energies (14 atoms, 36 k-points, bands at 3 k-points): 48 s on 16 vCPUs (AMD EPYC).", "Our DFT code, r²SCAN single point with band energies (14 atoms, 105 k-points, bands at 4 k-points): 20 s on 4 vCPUs (AMD EPYC).", "Our DFT code, r²SCAN DFPT Γ-point phonons, permittivity and Born charges with their ground state (14 atoms, 60 k-points, further k-points of its own for the field's response): 36 s on 16 vCPUs (AMD EPYC).", "pydefect, finite-size charge corrections, 28 runs: 2 to 3 s each on 4 vCPUs (AMD EPYC), summing to 66 s.", "Its runs, timed or not, include those on the perfect crystal, and the semilocal search for the defect's structures."]}}